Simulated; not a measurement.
{"formula": "RuP3", "space_group": "P-1", "property": "elastic stiffness", "method": {"name": "r²SCAN, from the stresses under strains of about 1% with the atoms relaxed, at 0 K", "program": "dft", "known_error": "In our tests of r²SCAN on semiconductors and insulators without moments, the bulk modulus was typically 6% from the measured one (167 crystals), and the shear modulus 4%, mostly too high (57)."}, "notes": ["The constants are the independent ones, in Voigt's notation, with x along a and y in the plane of a and b.", "The first three moduli are a polycrystal's, as Hill's means of Reuss's and Voigt's bounds, and they give the sound speeds and the Debye temperature. The hydrostatic bulk modulus is a single crystal's, in the limit of zero pressure. The minimum conductivity is Cahill's estimate of what vibrations alone would carry in the same solid fully disordered, at high temperature, and isn't the crystal's.", "An elastically stable crystal can still have unstable vibrations.", "The remaining notes are on the crystal's structure and ground state.", "The gap in r²SCAN is typically 20 to 30% too narrow, by our tests."], "structure": {"cell": {"a": 5.895, "b": 5.953, "c": 8.118, "alpha": 68.66, "beta": 70.26, "gamma": 72.78}, "sites": [["Ru", "2i", 0.2232, 0.3664, 0.0437], ["Ru", "2i", 0.2726, 0.0699, 0.6278], ["P", "2i", 0.1604, 0.7815, 0.3424], ["P", "2i", 0.1774, 0.6619, 0.7658], ["P", "2i", 0.1825, 0.0519, 0.9409], ["P", "2i", 0.3068, 0.4713, 0.5521], ["P", "2i", 0.3297, 0.0814, 0.3195], ["P", "2i", 0.3476, 0.6832, 0.0855]], "relaxed_in": "r²SCAN", "starting_structure": "a calculated one from the Materials Project"}, "values": {"bulk_modulus_GPa": 170, "shear_modulus_GPa": 128, "young_modulus_GPa": 308, "poisson_ratio": 0.2, "elastically_stable": true, "elastic_constants_GPa": {"C11": 343, "C12": 87.4, "C13": 57.5, "C22": 347, "C23": 81.4, "C33": 389, "C44": 136, "C55": 112, "C66": 130, "C14": 5.3, "C15": -17.7, "C16": -24.7, "C24": -19.0, "C25": -3.7, "C26": 47.1, "C34": -4.4, "C35": 23.8, "C36": 2.0, "C45": -7.8, "C46": 4.5, "C56": 0.7}, "density_g_per_cm3": 5.26, "hydrostatic_bulk_modulus_GPa": 169, "bulk_modulus_bounds_GPa": [169, 170], "shear_modulus_bounds_GPa": [124, 133], "universal_anisotropy_index": 0.34, "bulk_over_shear_modulus": 1.32, "young_moduli_along_x_y_z_GPa": [303, 288, 359], "linear_compressibilities_along_x_y_z_per_TPa": [2.07, 1.99, 1.85], "longitudinal_sound_speed_km_per_s": 8.05, "transverse_sound_speed_km_per_s": 4.94, "mean_sound_speed_km_per_s": 5.45, "debye_temperature_K": 654, "minimum_lattice_thermal_conductivity_W_per_m_K": 1.6}, "ground_state": {"method": "r²SCAN", "program": "dft", "energy_above_hull_meV_per_atom": 0, "magnetic_order": "none"}, "run_times": {"this_property": ["r²SCAN relaxation in a fixed cell for the elastic constants, 12 runs (16 atoms, 75 k-points): from 9 s (4 steps) to 16 s (5 steps) on 16 vCPUs (AMD EPYC), summing to 2.5 min."]}}